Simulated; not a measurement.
{"formula": "La2PdCuSi2", "space_group": "P-6m2", "property": "electric field gradients and quadrupole couplings", "method": {"name": "r²SCAN", "program": "our DFT code", "known_error": "In our tests on 74 crystals, 83 quadrupole couplings of various elements lay typically 10% from the measured ones, and within 25% four times in five, though small ones can be far off."}, "notes": ["The gradients are for atoms at rest. Vzz is the tensor's principal value of largest size. A coupling is the size of eQVzz/h, for the isotope's tabulated quadrupole moment Q (Stone, IAEA, INDC(NDS)-0833, 2021). A site's number counts its element's sites in the structure's order.", "The gradient at Pd is what is left of large parts that cancel. In our repeats of gradients over 0.3 × 10²¹ V/m² that passed our other checks, our DFT code's and VASP's sizes differed by over a quarter at 3 of 36 sites of Pd and 12 of 55 of Pt."], "caution": "Some of these results are doubtful; see the notes after them.", "values": {"sites": {"La": {"Vzz_1e21_V_per_m2": -6.37, "asymmetry": 0.0, "isotope": "139La", "quadrupole_coupling_size_MHz": 31.7, "highest_NQR_line_MHz": 6.8}, "Pd": {"Vzz_1e21_V_per_m2": 13.5, "asymmetry": 0.0, "isotope": "105Pd", "quadrupole_coupling_size_MHz": 216, "highest_NQR_line_MHz": 64.7}, "Cu": {"Vzz_1e21_V_per_m2": 7.21, "asymmetry": 0.0, "Vzz_axis": "along c", "isotope": "63Cu", "quadrupole_coupling_size_MHz": 38.4, "highest_NQR_line_MHz": 19.2}, "Si1": {"Vzz_1e21_V_per_m2": -1.56, "asymmetry": 0.0}, "Si2": {"Vzz_1e21_V_per_m2": -0.63, "asymmetry": 0.0}}}, "structure": {"cell": {"a": 4.229, "c": 8.555}, "sites": [["La", "2g", 0, 0, 0.2495], ["Pd", "1c", "1/3", "2/3", 0], ["Cu", "1f", "2/3", "1/3", 0.5], ["Si", "1d", "1/3", "2/3", 0.5], ["Si", "1e", "2/3", "1/3", 0]], "relaxed_in": "r²SCAN", "starting_structure": "a calculated one from the Open Quantum Materials Database"}, "ground_state": {"method": "r²SCAN", "program": "our DFT code", "energy_above_hull_meV_per_atom": 10, "magnetic_order": "none"}, "notes_on_the_results": {"notes": ["By Löwdin's projections, Cu's d orbitals hold 9.69 electrons, and dxy + dx²−y² − (dxz + dyz)/2 − dz² is −0.06, with z along the axis of Vzz. These counts move charge from anions to cations, so they compare only between sites with like neighbours, and to about 0.03 electron. A positive imbalance makes Vzz more positive, but uneven p orbitals, which aren't counted, often outweigh it.", "At La, Pd, Si1 and Si2, a coarser mesh of k-points may change the gradient by up to a quarter, or by 0.04 × 10²¹ V/m² where it is small."]}, "run_times": {"this_property": ["Our DFT code, r²SCAN single point with electric field gradients, 2 runs (6 atoms): 28 s (1,800 k-points) and 44 s (3,610 k-points) on 4 vCPUs (AMD EPYC).", "Our DFT code, r²SCAN single point (6 atoms, 864 k-points): 26 s on 4 vCPUs (AMD EPYC).", "Together these used 6.5 vCPU-minutes."]}}